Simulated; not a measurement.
{"formula": "Cr3Ir", "space_group": "Pm-3n", "property": "orbital make-up of the electronic states", "method": {"name": "r²SCAN, with Löwdin's projections of the states", "program": "our DFT code", "known_error": "In our tests on 61 crystals, our DFT code and VASP agreed within 0.05 eV on a centre and 1 point on a share nine times in ten, but another choice of orbitals often changes a share by 10 to 60% of itself, and typically moves a centre by 0.1 eV, or by 0.3 for an early metal's d and 0.7 for a metal's p."}, "notes": ["Our DFT code projects the states on free atoms' orbitals, made orthogonal by Löwdin's method, and our own script averages over energy, so counts and shares are approximate.", "A shell's centre is the mean energy of the middle 80% of its filled states, over all its element's atoms, and its marks are the means around their 10% and 90% points. Its count includes its share of the bonds, so a formally empty shell has one too.", "Energies are from the Fermi level, and states are counted down to −12 eV, or −17 for Cr 3d. A shell may have gaps between its marks, so its centre is a mean and needn't be a level. Weight in a distant band can pull a mark far out, and the centre too.", "Densities of states are of both spins, and are converged to about 5%, except beside narrow peaks and in dips. Those at the Fermi level are averaged over about 0.1 eV, so beside a steep edge they take in its tail.", "The rest of the states lies in shells that aren't named, such as most elements' outer s, or in no orbital, as between the atoms. Most metals' empty p shells aren't projected on, so their neighbours' counts and shares take in part of that weight.", "These states are calculated without spin–orbit coupling, which would split Ir 5d.", "The remaining notes are on the crystal's structure and ground state.", "A real form can lie above another if it is made at high pressure or temperature. DFT can also misrank two forms, as r²SCAN puts rutile above anatase, and hcp Co above bcc.", "r²SCAN puts the magnetic metals Cr, Fe and Co too low in energy beside many of their compounds, so one that has been made can seem unstable, most of all where that element is among its competing phases.", "r²SCAN can give a metal moments that are too large, or that the real one lacks, and can choose the wrong order."], "caution": "The crystal's structure or ground state is in some doubt; see the notes after the results.", "structure": {"cell": {"a": 4.716}, "sites": [["Cr", "6c", 0.25, 0, 0.5], ["Ir", "2a", 0, 0, 0]], "relaxed_in": "r²SCAN", "starting_structure": "a measured one from the Crystallography Open Database"}, "values": {"filled_shells": {"Cr 3d": {"electrons_per_atom": 5.1, "centre_eV": -2.15, "lower_mark_eV": -4.6, "upper_mark_eV": -0.4}, "Ir 5d": {"electrons_per_atom": 7.9, "centre_eV": -3.54, "lower_mark_eV": -4.9, "upper_mark_eV": -1.0}}, "states_at_the_fermi_level_per_eV_per_atom": 0.94, "mean_states_per_eV_per_atom_in_ranges_from_the_fermi_level": {"−1.5 to 0 eV": 1.19, "−0.3 to 0 eV": 1.31, "0 to 0.3 eV": 0.7, "0 to 1.5 eV": 0.77}, "shares_at_the_fermi_level_percent": {"Cr 3d": 73, "Ir 5d": 17, "the rest": 10}, "states_at_the_fermi_level_per_eV_per_atom_of_its_element": {"Cr 3d": 0.92, "Ir 5d": 0.65}}, "ground_state": {"method": "r²SCAN", "program": "our DFT code", "energy_above_hull_meV_per_atom": 89, "magnetic_order": "antiferromagnetic"}, "notes_on_the_results": {"notes": ["Within 1.5 eV of the Fermi level the density of states, per eV and atom and averaged over about 0.1 eV, is highest (1.64) at −1.30 eV. It stays above half of that from −2.43 to +0.08 eV. Within 1.5 eV of the Fermi level it is lowest (0.33) at +0.45 eV.", "The remaining notes are on the crystal's structure and ground state.", "Another structure of this formula, one built by analogy with a form of Mn₃Ir, in space group Cmcm, lies 7 meV per atom below the crystal.", "In its magnetic order, a distortion strains the crystal by up to 1.2%, which is averaged out in the structure that is given."]}, "run_times": {"this_property": ["Our DFT code, r²SCAN single point with density of states (8 atoms, 8×8×8 k-mesh, 14×14×14 k-mesh for the density of states, spin-polarised): 32 s on 16 vCPUs (AMD EPYC)."]}}